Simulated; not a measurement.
{"material": "amorphous P₀.₉Mg₀.₁O₂.₃₅ on GaN", "family": "amorphous insulators on GaN and silicon carbide", "design": {"channel": "GaN", "host": "P", "guest": "Mg", "share": 0.1, "nitrogen": 0}, "what": "one cell of amorphous P₀.₉Mg₀.₁O₂.₃₅", "formula": "Mg3O78P30", "method": "Quenched from the melt with the learned potential PET-MAD, which also gave the vibrations, and relaxed with its cell in r²SCAN (our DFT code). The gap with vibrations is from one snapshot, so its difference from the gap at rest is noisy. A gap is at Γ. It passes over one filled level for every 20 anions, and up to as many empty ones that are spread over fewer than ten atoms. The optical permittivity is from r²SCAN in VASP.", "check_against_measurements": {"summary": "Barriers for holes were compared with 18 photoemission values from three groups, mostly of simple oxides on GaN. A change of insulator within one group's values was 0.63 eV off, against 1.03 eV for predicting no change, but among the metal oxides alone it was hardly better than predicting no change. Barriers for electrons failed the same check (1.6 eV off, no better than no change), and oxynitrides, the interface's own dipole and the other properties are unchecked.", "properties": {"barrier for holes": {"bar": "missed, with an error in a change of 0.63 eV, where 0.5 was allowed and predicting no change gives 1.03", "least_change_taken_as_resolved": "0.65 eV"}}, "failed": {"barrier for electrons": "an error in a change of 1.63 eV, against a bar of 0.50 and 1.60 for predicting no change"}}, "known_limit": "Against 12 measured cases on GaN and SiC, ten of this method's conduction edges were within about 0.8 eV, as often high as low. MgO's was about 3 eV too low, and that of an oxide of Al and Ti 1.5 eV too high. So a change in the barrier for electrons between insulators was no better than predicting none.", "caveats": ["By our own rule, a cell is partly crystallised if its cations' strongest Bragg peak is over half a perfect crystal's. Glassy ones have 0.15 to 0.4 of it, and some lie between.", "The hybrid's gaps of these glasses can miss those of real films by about 2 eV either way. Silica's is 9.9 eV against a measured 8.9 (Afanas'ev and Stesmans, 2000), and MgO's barriers on GaN are 2.3 eV for holes and 0.1 for electrons, against a measured 1.2 and 2.8 (Supardan and colleagues, 2019)."], "quench_ps": 14.4, "partly_crystallised": false, "density_g_cm3": 2.047, "optical_permittivity_zz": 2.041, "gap_ev": {"r2scan": 5.148, "hse06": 6.312, "dielectric_dependent_pbe0": 9.683, "dielectric_dependent_pbe0_with_vibrations": 8.86}, "cations": {"Mg": {"anions_around": 5.0, "median_bond_angstrom": 2.009}, "P": {"anions_around": 4.033, "median_bond_angstrom": 1.567}}, "largest_force_left_ev_angstrom": 0.05, "structure_from_learned_potential": {"lattice_angstrom": [[12.405, 0.0, 0.0], [0.0, 12.405, 0.0], [0.0, 0.0, 12.405]], "sites_fractional": [["P", 0.6833, 0.9988, 0.4667], ["O", 0.8006, 0.776, 0.5597], ["O", 0.9912, 0.4368, 0.8068], ["O", 0.3913, 0.7729, 0.2283], ["O", 0.1049, 0.2677, 0.8403], ["P", 0.4419, 0.1604, 0.1771], ["Mg", 0.2835, 0.52, 0.4807], ["O", 0.6508, 0.8799, 0.4622], ["O", 0.1888, 0.5138, 0.1559], ["O", 0.9803, 0.6967, 0.5151], ["O", 0.2958, 0.255, 0.6977], ["P", 0.0027, 0.189, 0.5189], ["O", 0.7538, 0.2085, 0.8547], ["O", 0.0581, 0.4596, 0.0139], ["O", 0.4648, 0.3477, 0.6287], ["O", 0.0765, 0.0334, 0.7858], ["O", 0.9212, 0.5053, 0.4654], ["O", 0.3439, 0.3991, 0.2064], ["O", 0.8461, 0.7421, 0.3574], ["P", 0.4863, 0.1191, 0.4127], ["O", 0.9412, 0.0743, 0.5219], ["O", 0.2872, 0.4495, 0.6258], ["P", 0.6687, 0.7874, 0.5654], ["P", 0.4419, 0.8288, 0.9448], ["O", 0.6108, 0.3719, 0.4857], ["O", 0.5605, 0.8717, 0.9869], ["O", 0.6891, 0.007, 0.0458], ["O", 0.4867, 0.4856, 0.9575], ["O", 0.5894, 0.1634, 0.7464], ["O", 0.4671, 0.0029, 0.6302], ["P", 0.3689, 0.9847, 0.5644], ["P", 0.347, 0.3609, 0.6801], ["O", 0.4041, 0.3928, 0.442], ["O", 0.378, 0.5864, 0.1397], ["O", 0.7425, 0.258, 0.6615], ["P", 0.0107, 0.5659, 0.5114], ["P", 0.3038, 0.5222, 0.2128], ["O", 0.3632, 0.8622, 0.5304], ["P", 0.805, 0.2449, 0.9654], ["O", 0.7413, 0.3088, 0.0383], ["O", 0.7688, 0.8503, 0.9505], ["O", 0.1247, 0.5548, 0.4804], ["P", 0.853, 0.3069, 0.6516], ["P", 0.9978, 0.3136, 0.8363], ["O", 0.4606, 0.1753, 0.3046], ["O", 0.2973, 0.047, 0.8283], ["Mg", 0.6057, 0.0086, 0.7], ["P", 0.4479, 0.7052, 0.1506], ["P", 0.0746, 0.1293, 0.3036], ["O", 0.8775, 0.9512, 0.0867], ["O", 0.3185, 0.199, 0.1637], ["P", 0.067, 0.998, 0.9005], ["O", 0.3258, 0.6677, 0.5114], ["O", 0.6141, 0.6892, 0.5342], ["P", 0.446, 0.5003, 0.8496], ["P", 0.3168, 0.7556, 0.5904], ["P", 0.7999, 0.0515, 0.0967], ["O", 0.0879, 0.193, 0.5995], ["P", 0.2911, 0.9474, 0.8924], ["O", 0.844, 0.1293, 0.006], ["O", 0.6474, 0.8526, 0.6636], ["O", 0.022, 0.2133, 0.4002], ["O", 0.362, 0.6057, 0.8318], ["O", 0.941, 0.8846, 0.4736], ["O", 0.4031, 0.0327, 0.4402], ["O", 0.2902, 0.5509, 0.3253], ["O", 0.0433, 0.1765, 0.2017], ["O", 0.1737, 0.9134, 0.9218], ["O", 0.9614, 0.9136, 0.9032], ["O", 0.9195, 0.2967, 0.9335], ["O", 0.4847, 0.0604, 0.1367], ["O", 0.6971, 0.0508, 0.5722], ["O", 0.6548, 0.9813, 0.8456], ["P", 0.6602, 0.2545, 0.7734], ["O", 0.0136, 0.5465, 0.6451], ["O", 0.2656, 0.0338, 0.5963], ["O", 0.3042, 0.3464, 0.0111], ["O", 0.5618, 0.6791, 0.1395], ["O", 0.0609, 0.0696, 0.9932], ["O", 0.2264, 0.7806, 0.6609], ["O", 0.5253, 0.5661, 0.7623], ["O", 0.4042, 0.7441, 0.0248], ["O", 0.5996, 0.0621, 0.3924], ["O", 0.7834, 0.0954, 0.203], ["O", 0.8487, 0.4293, 0.6639], ["O", 0.4784, 0.2737, 0.124], ["O", 0.9331, 0.758, 0.0364], ["O", 0.6298, 0.3642, 0.801], ["O", 0.5115, 0.7478, 0.8553], ["P", 0.9265, 0.5165, 0.7283], ["P", 0.4973, 0.3498, 0.5039], ["O", 0.4909, 0.206, 0.496], ["O", 0.1748, 0.0864, 0.3473], ["O", 0.1874, 0.6298, 0.9846], ["O", 0.3874, 0.4039, 0.7973], ["P", 0.8934, 0.8592, 0.9958], ["O", 0.4281, 0.7304, 0.6712], ["P", 0.3539, 0.3151, 0.112], ["P", 0.6675, 0.9274, 0.9494], ["P", 0.4544, 0.6721, 0.7738], ["Mg", 0.1982, 0.1275, 0.718], ["O", 0.3522, 0.8422, 0.8453], ["O", 0.9034, 0.2705, 0.5434], ["O", 0.3768, 0.9409, 0.9893], ["O", 0.9784, 0.025, 0.328], ["P", 0.1416, 0.5373, 0.0393], ["O", 0.7928, 0.0065, 0.3997], ["O", 0.8634, 0.5985, 0.7806], ["P", 0.9158, 0.995, 0.4267], ["P", 0.8845, 0.7609, 0.4656], ["O", 0.9288, 0.2597, 0.7389]]}, "structure_after_r2scan": {"lattice_angstrom": [[11.636, 0.186, -0.322], [0.186, 12.102, 0.709], [-0.322, 0.709, 13.018]], "sites_fractional": [["P", 0.678, 0.0194, 0.4687], ["O", 0.8095, 0.7812, 0.5406], ["O", 0.9233, 0.465, 0.816], ["O", 0.3131, 0.7943, 0.1383], ["O", 0.1116, 0.3435, 0.8612], ["P", 0.4193, 0.196, 0.1696], ["Mg", 0.2672, 0.5125, 0.4808], ["O", 0.6425, 0.9003, 0.4595], ["O", 0.142, 0.5846, 0.1513], ["O", 0.997, 0.7055, 0.4964], ["O", 0.3115, 0.2229, 0.7085], ["P", 0.0053, 0.2095, 0.5272], ["O", 0.7679, 0.172, 0.8675], ["O", 0.002, 0.5448, 0.0071], ["O", 0.4723, 0.3253, 0.6249], ["O", 0.1066, 0.046, 0.8056], ["O", 0.8746, 0.5396, 0.4718], ["O", 0.2656, 0.4115, 0.2061], ["O", 0.8503, 0.7879, 0.3446], ["P", 0.4567, 0.1308, 0.4023], ["O", 0.9478, 0.0906, 0.524], ["O", 0.2792, 0.4257, 0.625], ["P", 0.6699, 0.7886, 0.5529], ["P", 0.487, 0.7749, 0.9455], ["O", 0.6146, 0.3305, 0.4856], ["O", 0.6257, 0.7952, 0.9855], ["O", 0.7227, 0.9679, 0.0219], ["O", 0.5161, 0.4296, 0.9487], ["O", 0.5947, 0.1267, 0.7585], ["O", 0.4723, 0.9917, 0.6098], ["P", 0.3651, 0.973, 0.5489], ["P", 0.3533, 0.3354, 0.6811], ["O", 0.405, 0.4179, 0.448], ["O", 0.362, 0.5868, 0.1725], ["O", 0.7533, 0.2291, 0.6787], ["P", 0.9857, 0.5691, 0.5154], ["P", 0.2507, 0.5425, 0.2189], ["O", 0.3588, 0.8484, 0.5266], ["P", 0.809, 0.2234, 0.9699], ["O", 0.726, 0.2785, 0.0262], ["O", 0.8353, 0.8118, 0.963], ["O", 0.0981, 0.5191, 0.4969], ["P", 0.8498, 0.3088, 0.6617], ["P", 0.9885, 0.3488, 0.8476], ["O", 0.4209, 0.187, 0.2947], ["O", 0.3352, 0.9881, 0.7846], ["Mg", 0.6161, 0.9833, 0.6971], ["P", 0.4116, 0.7156, 0.1571], ["P", 0.072, 0.1908, 0.3171], ["O", 0.9219, 0.9202, 0.0973], ["O", 0.286, 0.2264, 0.1366], ["P", 0.1137, 0.0075, 0.9183], ["O", 0.3125, 0.6522, 0.529], ["O", 0.6098, 0.695, 0.5202], ["P", 0.4654, 0.4588, 0.8461], ["P", 0.3075, 0.7432, 0.5942], ["P", 0.8199, 0.0122, 0.0971], ["O", 0.1002, 0.1998, 0.6048], ["P", 0.3344, 0.9104, 0.8792], ["O", 0.8703, 0.1126, 0.0289], ["O", 0.6571, 0.836, 0.652], ["O", 0.0157, 0.2558, 0.4145], ["O", 0.3743, 0.5716, 0.835], ["O", 0.9565, 0.9047, 0.4673], ["O", 0.3903, 0.0251, 0.4282], ["O", 0.2358, 0.5536, 0.3279], ["O", 0.0273, 0.2505, 0.2204], ["O", 0.2316, 0.9307, 0.9465], ["O", 0.0188, 0.904, 0.9284], ["O", 0.9188, 0.2917, 0.9374], ["O", 0.4815, 0.1061, 0.1316], ["O", 0.7001, 0.0535, 0.5721], ["O", 0.6933, 0.9258, 0.8361], ["P", 0.6678, 0.2192, 0.7802], ["O", 0.9808, 0.5523, 0.6456], ["O", 0.2541, 0.0214, 0.5752], ["O", 0.2783, 0.4162, 0.0098], ["O", 0.5158, 0.7201, 0.2224], ["O", 0.0959, 0.0777, 0.9994], ["O", 0.2134, 0.7741, 0.6556], ["O", 0.5414, 0.5388, 0.7617], ["O", 0.4589, 0.6928, 0.0353], ["O", 0.588, 0.0962, 0.3955], ["O", 0.7833, 0.0295, 0.1977], ["O", 0.8094, 0.4303, 0.6568], ["O", 0.447, 0.3241, 0.1418], ["O", 0.0124, 0.7393, 0.0709], ["O", 0.6335, 0.3319, 0.7969], ["O", 0.5379, 0.7122, 0.8513], ["P", 0.8735, 0.5321, 0.71], ["P", 0.4926, 0.3391, 0.5037], ["O", 0.439, 0.2098, 0.4815], ["O", 0.1874, 0.1508, 0.3552], ["O", 0.1788, 0.6716, 0.9672], ["O", 0.4007, 0.3721, 0.791], ["P", 0.955, 0.8408, 0.0153], ["O", 0.4273, 0.7187, 0.6798], ["P", 0.311, 0.3583, 0.1101], ["P", 0.7141, 0.8777, 0.9435], ["P", 0.4643, 0.6446, 0.7762], ["Mg", 0.218, 0.0957, 0.699], ["O", 0.3538, 0.7836, 0.8739], ["O", 0.9009, 0.2859, 0.5584], ["O", 0.4561, 0.9074, 0.9477], ["O", 0.9851, 0.0738, 0.3381], ["P", 0.0927, 0.6195, 0.0315], ["O", 0.7896, 0.0391, 0.4029], ["O", 0.7932, 0.621, 0.7242], ["P", 0.9218, 0.0249, 0.4286], ["P", 0.8933, 0.7837, 0.4507], ["O", 0.9451, 0.2828, 0.749]]}, "run_times": ["r²SCAN and HSE06 on the channel's crystal in our DFT code (4 atoms): 11 s on 16 vCPUs (Intel Xeon).", "melt, quench and vibrations of the glass with PET-MAD, 6 runs (111 atoms): 1,354 to 2,381 s each on 4 vCPUs (AMD EPYC, Intel Xeon).", "r²SCAN relaxation of the glass in our DFT code, 6 runs (111 atoms): 363 to 863 s each on 16 vCPUs (AMD EPYC, Intel Xeon).", "levels of the glass in our DFT code, once with HSE06 and twice with dielectric-dependent PBE0, 6 runs (111 atoms): 276 to 502 s each on 16 vCPUs (AMD EPYC, Intel Xeon).", "melt and quench of the insulator on the channel with PET-MAD, 10 runs (288 atoms): 919 to 1,738 s each on 16 vCPUs (AMD EPYC, Intel Xeon).", "r²SCAN relaxation of the stack in our DFT code, 10 runs (378 atoms): 528 to 1,301 s each on 16 vCPUs (AMD EPYC, Intel Xeon)."]}